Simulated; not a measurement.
{"formula": "K2NpTa3O12", "space_group": "R-3m", "property": "Bader charges", "method": {"name": "r²SCAN, with Bader's analysis of the density", "program": "our DFT code", "known_error": "In our tests on over 100 crystals, our DFT code's and VASP's mean charges of an element differed by 0.01 e in the median, and by about 0.3 e at most, in perchlorates, where our DFT code's match a calculation with all the electrons."}, "notes": ["Sites are numbered by element in the order of the structure's list, and are given only where an element's atoms differ by 0.05 e or more.", "A Bader charge is not an oxidation state: in a salt it's usually smaller, and in an alloy it also counts how the atoms share the space.", "Our own script averages the atoms' charges, and gives any maximum of the density on a bond between two like atoms of a non-metal or metalloid to those atoms.", "The values leave out spin–orbit coupling.", "The remaining notes are on the crystal's structure and ground state.", "Where empty 5f levels set the gap, that in r²SCAN can be far narrower than a hybrid functional's, and we haven't tested it against measurement.", "With spin–orbit coupling a gap in r²SCAN is usually too narrow, so it needn't be nearer the real one than the gap without."], "structure": {"cell": {"a": 7.374, "c": 18.789}, "sites": [["K", "6c", 0, 0, 0.4035], ["Np", "3a", 0, 0, 0], ["Ta", "9d", 0.5, 0, 0.5], ["O", "18h", 0.1265, 0.8735, 0.1852], ["O", "18h", 0.1273, 0.8727, 0.9375]], "relaxed_in": "r²SCAN", "starting_structure": "a calculated one from the Alexandria database"}, "values": {"mean_charges_e": {"K": 0.93, "Np": 2.99, "Ta": 3.07, "O": -1.17}, "charges_of_unlike_sites_e": {"O1": -1.26, "O2": -1.08}, "mean_basin_volumes_Å3": {"K": 23.9, "Np": 13.2, "Ta": 9.0, "O": 16.2}}, "ground_state": {"method": "r²SCAN", "program": "our DFT code", "energy_above_hull_meV_per_atom": 76, "magnetic_order": "none"}, "notes_on_the_results": {"notes": ["The basins leave out 4% of the cell, where the density is under 0.001 electrons per bohr³."]}, "run_times": {"this_property": ["Our DFT code, r²SCAN single point with Bader charges (18 atoms, 5×5×5 k-mesh): 43 s on 4 vCPUs (Intel Xeon)."]}}